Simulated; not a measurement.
{"formula": "Ba2ZnSc(BO3)3", "space_group": "P-1", "property": "lattice thermal conductivity", "of": {"temperature_K": 300}, "method": {"name": "the phonons' Boltzmann equation with three-phonon, four-phonon and isotope scattering, and wave-like tunnelling between branches, on forces from r²SCAN", "program": "The DFT code, phono3py 4.13 and FourPhonon 1.3, with our own scripts for the force constants", "known_error": "In our test of r²SCAN near 300 K on 44 crystals that are bonded in three dimensions, it lay typically 13% above single crystals' measured values and 50% above polycrystals', and one in ten was off by a factor of 2."}, "notes": ["The crystal is taken as perfectly ordered, and any mixing of its elements on one kind of site, as in a solid solution, would usually lower the conductivity, and greatly if their masses differ widely.", "The conductivity is a mean over directions, for the perfect lattice as it is at 0 K, whether or not that survives to this temperature.", "The force constants were fitted to the forces in 142 randomly displaced supercells, with Born charges found by perturbation theory with r²SCAN.", "The strongest bonds set the cubic forces' share, which says little of a loosely held atom.", "The carriers' medians are weighted by the heat that each mode carries, and that of the free path needn't be the product of the other two. These medians follow whichever modes still carry the heat, so more scattering can raise them.", "Branches are counted from the lowest at each wavevector.", "The phonons' mesh has 175 wavevectors, and a listed mode's share of the heat is that of all its equivalent wavevectors together. The modes nearest Γ also stand for the longer waves that the mesh misses, so their shares, and those of the lowest frequencies, depend on the mesh.", "Tunnelling between branches is in the conductivity, and is left out of the shares of the heat and of the medians.", "An element's sites are numbered in the order in which the structure lists them.", "Wavevectors q are in the reciprocal axes of the conventional cell.", "The remaining notes are on the crystal's structure and ground state.", "The gap in r²SCAN is typically 20 to 30% too narrow, by our tests."], "structure": {"cell": {"a": 6.434, "b": 8.354, "c": 9.123, "alpha": 112.25, "beta": 103.51, "gamma": 102.35}, "sites": [["Ba", "2i", 0.0511, 0.3689, 0.2645], ["Ba", "2i", 0.2411, 0.9076, 0.2971], ["Zn", "2i", 0.4047, 0.2171, 0.0263], ["Sc", "2i", 0.3172, 0.3277, 0.6549], ["B", "2i", 0.1672, 0.9683, 0.6762], ["B", "2i", 0.2763, 0.521, 0.9852], ["B", "2i", 0.4477, 0.6885, 0.62], ["O", "2i", 0.0137, 0.1767, 0.4548], ["O", "2i", 0.1426, 0.3802, 0.8277], ["O", "2i", 0.1705, 0.0058, 0.8376], ["O", "2i", 0.2776, 0.548, 0.6088], ["O", "2i", 0.3091, 0.6998, 0.0104], ["O", "2i", 0.3273, 0.0759, 0.6454], ["O", "2i", 0.3716, 0.4823, 0.1155], ["O", "2i", 0.3857, 0.1902, 0.2266], ["O", "2i", 0.4559, 0.7055, 0.4767]], "relaxed_in": "r²SCAN", "starting_structure": "a calculated one from the Open Quantum Materials Database"}, "values": {"conductivity_W_per_m_K": 2.4, "conductivity_by_axis_W_per_m_K": {"a": 2.1, "b": 2.4, "c": 2.5}, "principal_conductivities_W_per_m_K": [1.8, 2.5, 3.0], "isotopically_pure_conductivity_W_per_m_K": 2.4, "conductivity_in_100_nm_grains_W_per_m_K": 1.7, "conductivity_by_axis_within_one_100_nm_grain_W_per_m_K": {"a": 1.5, "b": 1.7, "c": 1.8}, "frequency_below_which_heat_is_carried_in_100_nm_grains_cm-1": {"50%": 49, "90%": 199}, "percent_of_heat_by_the_lowest_three_branches_in_100_nm_grains": 73, "lattice_thermal_diffusivity_mm2_per_s": 1.1, "isochoric_heat_capacity_MJ_per_m3_K": 2.15, "heat_carriers": {"median_free_path_nm": 51, "median_speed_km_per_s": 2.7, "median_lifetime_ps": 13, "percent_of_heat_capacity_that_carries_half_the_heat": 0.33}, "frequency_below_which_heat_is_carried_cm-1": {"50%": 45, "90%": 123}, "percent_of_heat_by_frequency_cm-1": {"0 to 25": 11, "25 to 50": 53, "50 to 75": 20, "75 to 100": 4, "100 to 125": 2, "125 to 150": 1, "150 to 175": 1, "175 to 200": 1, "200 to 225": 1, "225 to 250": 1, "over 250": 4}, "percent_of_heat_by_branch": {"1": 28, "2": 31, "3": 23, "4": 1, "5": 1, "6": 1, "7 to 96": 14}, "modes_that_carry_the_most_heat": [{"branch": 3, "at": "q = (1/7, 0, 0)", "equivalent_wavevectors": 2, "frequency_cm-1": 46, "speed_km_per_s": 5.7, "lifetime_ps": 17, "percent_of_heat": 5.1}, {"branch": 3, "at": "q = (0, 1/5, 0)", "equivalent_wavevectors": 2, "frequency_cm-1": 52, "speed_km_per_s": 5.4, "lifetime_ps": 13, "percent_of_heat": 3.8}, {"branch": 2, "at": "q = (0, 1/5, −1/5)", "equivalent_wavevectors": 2, "frequency_cm-1": 30, "speed_km_per_s": 3.7, "lifetime_ps": 24, "percent_of_heat": 3.4}, {"branch": 3, "at": "q = (0, 1/5, −1/5)", "equivalent_wavevectors": 2, "frequency_cm-1": 49, "speed_km_per_s": 4.9, "lifetime_ps": 13, "percent_of_heat": 3.3}, {"branch": 2, "at": "q = (0, 1/5, 0)", "equivalent_wavevectors": 2, "frequency_cm-1": 33, "speed_km_per_s": 3.5, "lifetime_ps": 26, "percent_of_heat": 3.2}, {"branch": 2, "at": "q = (1/7, 0, 0)", "equivalent_wavevectors": 2, "frequency_cm-1": 28, "speed_km_per_s": 3.4, "lifetime_ps": 28, "percent_of_heat": 3.0}, {"branch": 3, "at": "q = (0, 0, 1/5)", "equivalent_wavevectors": 2, "frequency_cm-1": 54, "speed_km_per_s": 5.1, "lifetime_ps": 12, "percent_of_heat": 2.9}, {"branch": 1, "at": "q = (0, 1/5, 0)", "equivalent_wavevectors": 2, "frequency_cm-1": 24, "speed_km_per_s": 2.9, "lifetime_ps": 30, "percent_of_heat": 2.6}], "heat_capacity_weighted_anharmonic_linewidth_percent_of_frequency": 2.5, "cubic_forces_at_classical_thermal_displacements_percent_of_harmonic": 14, "four_phonon_percent_of_heat_carrying_phonons_scattering": 8, "tunnelling_percent_of_conductivity": 14}, "ground_state": {"method": "r²SCAN", "program": "dft", "energy_above_hull_meV_per_atom": 0, "magnetic_order": "none"}, "notes_on_the_results": {"notes": ["The direction of the lowest principal value lies 31° from a.", "The conductivity would be 8% higher without four-phonon scattering, and unchanged in the relaxation-time approximation.", "Our own correction for the longest sound waves, which phono3py's mesh samples poorly, gives 20% of the conductivity.", "The grains' walls are taken to scatter every phonon. The conductivity in grains includes 0.34 W/(m K) of tunnelling, which was calculated again with the walls' scattering added to the modes' widths. The values by axis within one grain include tunnelling.", "Tunnelling isn't calculated again for the mean values without four-phonon scattering and with one isotope of each element, but is held at 0.34 W/(m K).", "By the fitted force constants, the lowest optical mode at Γ is 64 cm⁻¹, with 90% of its kinetic energy on Ba (53% on Ba2 and 37% on Ba1); and the lowest mode of the waves that double the cell, at q = (0, 0, 1/2), is 44 cm⁻¹, with 76% of its kinetic energy on Ba (42% on Ba2 and 34% on Ba1) and 15% on O. A mode can be low because its atoms are heavy, so these shares needn't show which atom is held most loosely.", "A separate calculation of its harmonic spectrum, by frozen waves, found no imaginary mode at its own wavevectors."]}, "run_times": {"this_property": ["Drawing of randomly displaced supercells: 7 s on 4 vCPUs (AMD EPYC).", "r²SCAN single point, 146 runs: from 11 s (96 atoms, 4 k-points) to 70 s (160 atoms, 4 k-points) on 16 vCPUs, summing to 64 min.", "r²SCAN DFPT permittivity and Born charges with their ground state (32 atoms, 36 k-points, further k-points of its own for the field's response): 36 s on 16 vCPUs (Intel Xeon).", "phono3py and FourPhonon, phonon Boltzmann transport with three-phonon scattering and randomly sampled four-phonon processes, after a fit of force constants to given forces (32 atoms, 175 three-phonon q-points): 30 min on 32 vCPUs (AMD EPYC).", "Together these used 34 vCPU-hours."]}}